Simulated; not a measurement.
{"formula": "AlSiSe3", "space_group": "P-31m", "property": "point defect", "of": {"defect": "I on Se's site"}, "method": {"name": "r²SCAN+rVV10 supercell at one k-point, searched from several starting structures in PBEsol, corrected for its size, and set against HSE06's band edges", "program": "VASP 6.6.1, with our DFT code for the band edges and the permittivity, and pydefect 0.10.1 for the correction"}, "notes": ["Charges from +1 to −3 were calculated, in a supercell of 60 atoms whose images lie 10.9 Å apart. There, at one mean-value k-point, away from Γ, VASP relaxed 20 defect structures with PBEsol, and then, with r²SCAN+rVV10, the best at each charge that the defect held. A relaxation stops, often at its first step in the second functional, once it is predicted to gain under 4 meV more in the first or 8 meV in the second, and that gain is counted. One that runs out of steps may have up to 50 meV left. The size correction (after Kumagai and Oba) uses a static permittivity of 5.2 to 13.8 by axis.", "Only the nearest neighbours are listed, so longer bonds may be left out.", "The remaining notes are on the crystal's structure and ground state.", "The gap in r²SCAN+rVV10 is typically 20 to 30% too narrow, by our tests."], "caution": "Some of these results are doubtful; see the notes after them.", "values": {"stable_charges": null, "transition_levels": null, "formation_energy_with_fermi_level_at_valence_band_top_eV": null, "formation_energy_with_fermi_level_in_mid_gap_eV": null}, "structure": {"cell": {"a": 6.278, "c": 6.681}, "sites": [["Al", "2c", "1/3", "2/3", 0], ["Si", "2e", 0, 0, 0.1672], ["Se", "6k", 0.3541, 0, 0.2447]], "relaxed_in": "r²SCAN+rVV10", "starting_structure": "a calculated one, made by putting other elements into a structure from the Materials Project or the Crystallography Open Database and relaxing it with the learned potential PET-OMat"}, "ground_state": {"method": "r²SCAN+rVV10", "program": "our DFT code", "energy_above_hull_meV_per_atom": 1, "magnetic_order": "none"}, "notes_on_the_results": {"notes": ["The band edges are HSE06's, by our DFT code, 2.5 eV apart. Aligned by the mean electrostatic potential, HSE06's valence-band top lies 0.29 eV below r²SCAN+rVV10's, and its conduction-band bottom 0.12 eV above r²SCAN+rVV10's, whose gap is 2.10 eV with the supercell's settings. Unless it is said below, a deep level stays put while those edges move, so its depth changes by that edge's shift.", "The defect's levels aren't settled, since at a charge of −3 the whole cell rearranged. Started from the same rearrangement, the perfect supercell gains nothing that matters in PBEsol, so the rearrangement is the defect's own, and reaches too far for this cell.", "The study goes on without counting those runs of the defect, so none of the numbers below is settled. As the Fermi level rises through the gap, the defect's charge goes from +1 to −1. (+1/−1) lies 1.93 eV above the valence-band top and 0.58 eV below the conduction-band bottom. It takes more than one electron at once (negative U), and there the charge 0 lies 0.27 eV higher. A missing state could only deepen the donor level.", "At a charge of +1, it has 1 Si at 2.48 Å, where Se had 1 Si at 2.28 Å and 2 Al at 2.61 Å (of which 2 Al are now 3.09 to 3.21 Å away), and lies 0.4 Å off the site. At a charge of −1, it has 1 Si at 2.65 Å and 2 Al at 2.91 to 2.94 Å, where Se had 1 Si at 2.28 Å and 2 Al at 2.61 Å, and lies 0.4 Å off the site, and 2 Si atoms have moved 0.9 to 1.0 Å off their sites.", "Formation energy, not settled: 1.42 eV with the Fermi level in mid-gap (0.16 eV at the valence-band top and 1.51 eV at the conduction-band bottom), under the conditions of growth that favour the defect most, with chemical potentials, counted from the elements at 0 K, of −1.06 eV for I and −0.76 eV for Se, in equilibrium with I₂ gas at 1000 K and 1 bar, elemental Si and solid SiSe₂ (structure by analogy). These energies put the crystal 1 meV per atom above its competing phases of other formulas, which is within the functional's error, so it is taken as level with them, which narrows the chemical potentials' range or fixes them.", "At a charge of −1 the defect can capture a hole from the valence-band top, which frees 1.66 eV. Its luminescence isn't settled, since its levels aren't, so these numbers are only for information. The atoms then move, by 8.2 amu^½ Å in mass-weighted distance, and give 0.70 eV to phonons, so the emission peaks at 0.96 eV. Of that relaxation, 0.07 eV is the correction for the cell's size, mostly for the ions' polarisation beyond it. The motion and its forces are only those within the cell. By the forces that set off that motion, the phonons' mean energy is 15 meV, and so the Huang–Rhys factor is 46. That makes the band 0.24 eV wide at half its height in the cold, and 0.45 eV at 300 K. The two states' parabolas cross 0.33 eV up, which is the classical barrier to capture without light. Any error in HSE06's gap passes into these energies. This capture is at the level (0/−1), 1.66 eV above the valence-band top and 0.85 eV below the conduction-band bottom. That isn't among the levels above, since the state at a charge of 0 misses being stable by 0.27 eV where it comes nearest. In that state, with one unpaired electron and 81% of the atoms' spin on one Si, one I and two Se, it has 1 Si at 2.60 Å and 2 Al at 2.94 to 2.99 Å, where Se had 1 Si at 2.28 Å and 2 Al at 2.61 Å, and lies 0.4 Å off the site.", "At a charge of −3 at least one starting structure didn't settle, or rearranged the whole cell, and is left out.", "These further numbers aren't settled. Another state at a charge of −3 isn't counted, since the whole cell rearranged. If it is counted, then by r²SCAN+rVV10's own states, at +1, 0, −1, −2 and −3, (−1/−3) lies 0.45 eV below the conduction-band bottom."], "on_the_method": {"known_error": "Twenty donors' levels were 0.15 eV from measured ones on average, but the seven deeper than 0.1 eV were 0.4 off and the worst 1.4; formation energies were 0.5 eV off for Schottky and Frenkel pairs, nearly all in halides, and a like calculation of neutral oxygen vacancies was 0.8 eV off."}}, "run_times": {"this_property": ["Our DFT code, r²SCAN single point, 2 runs (10 atoms): 6 s (4×4×4 k-mesh) and 8 s (192 k-points) on 4 vCPUs.", "Our DFT code, r²SCAN single point with band energies, 3 runs (10 atoms, 4×4×4 k-mesh): from 7 s (bands at 36 k-points) to 23 s (bands at 54 k-points) on 4 vCPUs, summing to 46 s.", "Our DFT code, HSE06 single point with band energies (10 atoms, 4×4×4 k-mesh, bands at 3 k-points): 48 s on 16 vCPUs (AMD EPYC).", "Our DFT code, r²SCAN single point with band energies (10 atoms, 96 k-points, bands at 4 k-points): 12 s on 4 vCPUs (Intel Xeon).", "Our DFT code, r²SCAN DFPT Γ-point phonons, permittivity and Born charges with their ground state (10 atoms, 81 k-points, 375-point k-mesh for the density and further k-points of its own for the field's response): 44 s on 16 vCPUs (AMD EPYC).", "pydefect, finite-size charge corrections, 23 runs: 2 to 3 s each on 4 vCPUs, summing to 49 s.", "Its runs, timed or not, include those on the perfect crystal, and any on an element, but not those behind its hull of competing phases."]}}